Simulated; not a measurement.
{"formula": "Pb6B10O21", "space_group": "P-1", "property": "point defect", "of": {"defect": "N on O's site", "site": ["O", "2i", 0.2604, 0.6828, 0.8919]}, "method": {"name": "r²SCAN supercell at one k-point, searched from several starting structures in PBEsol, corrected for its size, and set against HSE06's band edges", "program": "VASP 6.6.1, with our DFT code for the band edges and the permittivity, and pydefect 0.10.1 for the correction", "known_error": "Twenty-four acceptors' levels were 0.26 eV from measured ones on average, and mostly too deep; formation energies were 0.5 eV off for Schottky and Frenkel pairs, nearly all in halides, and a like calculation of neutral oxygen vacancies was 0.8 eV off."}, "notes": ["N₂ and O₂ are taken as no richer than at 1000 K and 1 bar, and all else is at 0 K.", "Only the nearest neighbours are listed, so longer bonds may be left out. In such a compound of Pb, HSE06's gap may be too wide as well as too narrow, and the levels' depths err with it. The edges' error also passes into the formation energies of charged states, and of those with a shallow or localised carrier.", "The remaining notes are on the crystal's structure and ground state.", "The gap in r²SCAN is typically 20 to 30% too narrow, by our tests.", "With spin–orbit coupling a gap in r²SCAN is usually too narrow, so it needn't be nearer the real one than the gap without."], "caution": "Some of these results are doubtful; see the notes after them.", "structure": {"cell": {"a": 6.848, "b": 7.007, "c": 11.185, "alpha": 82.92, "beta": 78.3, "gamma": 61.16}, "sites": [["Pb", "2i", 0.0344, 0.7608, 0.5898], ["Pb", "2i", 0.241, 0.2638, 0.064], ["Pb", "2i", 0.3438, 0.1433, 0.6986], ["B", "2i", 0.1674, 0.5344, 0.2979], ["B", "2i", 0.2179, 0.869, 0.9451], ["B", "2i", 0.2768, 0.8255, 0.2415], ["B", "2i", 0.4444, 0.5672, 0.796], ["B", "2i", 0.4727, 0.3291, 0.4272], ["O", "1a", 0, 0, 0], ["O", "2i", 0.0312, 0.4816, 0.7112], ["O", "2i", 0.1135, 0.7674, 0.2938], ["O", "2i", 0.2328, 0.0375, 0.2379], ["O", "2i", 0.2455, 0.4286, 0.4179], ["O", "2i", 0.2604, 0.6828, 0.8919], ["O", "2i", 0.3519, 0.4227, 0.2002], ["O", "2i", 0.3717, 0.6641, 0.6739], ["O", "2i", 0.3737, 0.9359, 0.9455], ["O", "2i", 0.4475, 0.7778, 0.471], ["O", "2i", 0.4989, 0.6697, 0.2001]], "relaxed_in": "r²SCAN", "starting_structure": "a measured one from the Crystallography Open Database"}, "values": {"host_band_gap_eV": 4.36, "stable_charges": [0, -1], "further_charges_may_be_stable": true, "transition_levels": [{"charges": "0/-1", "above_valence_band_eV": 1.77, "below_conduction_band_eV": 2.59}], "formation_energy_with_fermi_level_at_valence_band_top_eV": {"0": 3.02, "-1": 4.79}, "formation_energy_with_fermi_level_in_mid_gap_eV": 2.61, "growth_for_these_energies": {"favours_the_defect": "most", "chemical_potentials_from_elements_at_0_K_eV": {"N": -1.03, "O": -2.64}, "in_equilibrium_with": ["N₂ gas at 1000 K and 1 bar", "elemental Pb", "solid Pb₂B₂O₅ from the Materials Project", "solid PbB₄O₇ from the Materials Project"]}, "unpaired_electrons": {"0": 1, "-1": 0}, "capture_of_a_carrier": {"charge_before": 0, "captures": "electron", "zero_phonon_line_eV": 2.59, "relaxation_energy_eV": 1.42, "mean_phonon_energy_meV": 92, "huang_rhys_factor": null, "classical_barrier_to_nonradiative_capture_eV": 0.24, "emission_peak_if_radiative_eV": 1.17, "emission_width_at_300_K_eV": 0.87}}, "ground_state": {"method": "r²SCAN", "program": "our DFT code", "energy_above_hull_meV_per_atom": 1, "magnetic_order": "none"}, "notes_on_the_results": {"notes": ["Charges from +1 to −1 were calculated, in a supercell of 111 atoms whose images lie 11.9 Å apart. There, at one mean-value k-point, away from Γ, VASP relaxed eleven defect structures with PBEsol, and then, with r²SCAN, the best at each charge that the defect held. A relaxation stops, often at its first step in the second functional, once it is predicted to gain under 4 meV more in the first or 8 meV in the second, and that gain is counted. One that runs out of steps may have up to 50 meV left. The size correction (after Kumagai and Oba) uses a static permittivity taken as 10.6 to 19.3 by axis. In our DFT code's perturbation theory with r²SCAN a polar vibration is too near zero in frequency to fix the permittivity, and that vibration is taken as real and very soft. Of three sites it is on the one that is lowest at a charge of −1, by 0.19 and 0.41 eV in PBEsol. Its other charges were started only there, and on another site its levels may differ. Of the eleven sites that O has, only three were calculated.", "Aligned by the mean electrostatic potential, HSE06's valence-band top lies 0.52 eV below r²SCAN's, and its conduction-band bottom 0.23 eV above r²SCAN's, whose gap is 3.62 eV with the supercell's settings. These values leave out spin–orbit coupling, which narrows the ground state's gap by 0.22 eV. Unless it is said below, a deep level stays put while those edges move, so its depth changes by that edge's shift.", "At a charge of −1, it has 2 B at 1.40 to 1.48 Å, where O had 2 B at 1.38 to 1.44 Å. At a charge of 0, with one unpaired electron and 74% of the atoms' spin on one N, it has 2 B at 1.44 to 1.51 Å, where O had 2 B at 1.38 to 1.44 Å. At a charge of +1, it has 2 B at 1.43 to 1.53 Å, where O had 2 B at 1.38 to 1.44 Å.", "These energies put the crystal 1 meV per atom above its competing phases of other formulas, which is within the functional's error, so it is taken as level with them, which narrows the chemical potentials' range or fixes them.", "At a charge of 0 the defect can capture an electron from the conduction-band bottom, which frees 2.59 eV. The atoms then move, by 9.7 amu^½ Å in mass-weighted distance, and give 1.42 eV to phonons, so the emission peaks at 1.17 eV. Of that relaxation, 0.39 eV is the correction for the cell's size, mostly for the ions' polarisation beyond it. The motion and its forces are only those within the cell. By the forces that set off that motion, the phonons' mean energy is 92 meV, and so the Huang–Rhys factor is 15. That makes the band 0.85 eV wide at half its height in the cold, and 0.87 eV at 300 K. The two states' parabolas cross 0.24 eV up, which is the classical barrier to capture without light. Any error in HSE06's gap passes into these energies. Stiff modes rule the phonons' mean energy, and far softer ones the atoms' motion, so that Huang–Rhys factor can't be trusted. The electron is taken from its band's edge, though by this method it first traps itself in this crystal, by 0.71 eV, which would lower the zero-phonon line by as much. In our tests in GaN, this method's emission peaks were 0.15 to 0.9 eV too low.", "At a charge of +1, but for the move of the valence-band top to HSE06's, holes are bound hardly more deeply than in the perfect crystal, if at all, and may lie on the host. So that charge isn't counted. Whether a charge more positive than 0 is stable isn't known, since that turns on an energy that this method can't give.", "These numbers aren't settled, and are only for information. With the Fermi level at the valence-band top, the formation energy came out at 3.00 eV at a charge of +1. Counted from the valence-band top, the runs put the level (+1/0) at 0.02 eV."]}, "run_times": {"this_property": ["Our DFT code, r²SCAN single point (37 atoms, 24 k-points): 6 s on 16 vCPUs (AMD EPYC).", "Our DFT code, HSE06 single point with band energies (37 atoms, 18 k-points, bands at 3 k-points): 3.5 min on 16 vCPUs (AMD EPYC).", "Our DFT code, r²SCAN single point with band energies (37 atoms, 48 k-points, bands at 4 k-points): 16 s on 16 vCPUs (AMD EPYC).", "Our DFT code, r²SCAN DFPT Γ-point phonons, permittivity and Born charges with their ground state (37 atoms, 24 k-points, further k-points of its own for the field's response): 2.1 min on 16 vCPUs (Intel Xeon).", "pydefect, finite-size charge corrections, 12 runs: 2 to 4 s each on 4 vCPUs (AMD EPYC), summing to 35 s.", "Its runs, timed or not, include those on the perfect crystal, and any on an element, but not those behind its hull of competing phases."]}}